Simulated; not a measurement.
{"title": "A matched pair for the selective deposition of HfO₂: HfCl₄, with SiMe₃(NMe₂) as the inhibitor, on F-covered TiN and on SiO₂", "precursor": "HfCl₄ [hafnium tetrachloride]", "inhibitor": "SiMe₃(NMe₂) [(dimethylamino)trimethylsilane]", "co-reactant": "H₂O [water]", "series": ["Selective deposition: HfCl₄ [hafnium tetrachloride], after SiMe₃(NMe₂) [(dimethylamino)trimethylsilane], on two surfaces. The first is each member in turn, and the second is amorphous SiO₂ with 4.1 OH per nm²"], "method": "Plane-wave PAW DFT, on periodic slabs. Learned potentials quenched any glass and proposed the poses and paths, and r²SCAN+rVV10 refined the lowest, so it gives the structures, bond lengths and charges. The other functionals' energies are single points on those structures, with hybrids only where the slab has a gap. A lower pose or path may exist, and only a few sorts of first reaction were searched. On a layer those were up to three sorts at what is left of the surface, and one attack on the inhibitor.", "known_errors": "Such calculations failed our test of whether they predict a measured selectivity. A kinetic rule, which we fixed beforehand, turned their energies into a call of growth on one surface, on the other, or with no selectivity. It was right for 22 of 50 published cases (44%), where always saying “no selectivity” is right for 25. Of the 25 selective cases it got 6 and had 3 backwards, and it called 9 of the other 25 selective. Where all the functionals agreed it was right for 19 of 38. On 24 further cases it got 11, as does that same guess. This tests the slabs, the energies and that rule together, and says nothing of any one energy's accuracy. The simpler comparisons of rates that are given here weren't tested themselves, and neither they nor the methods' agreement should be read as a forecast of whether or where a film grows. Each surface is one small, ideal patch, which is taken to stay as it is. A rate is that of the most reactive site that was found, however scarce, so a face with few such sites can seem as reactive as one with many. Steps, grain boundaries, dirt, later reactions, the precursor's decomposition in the gas and the growth of nuclei are left out, so a ratio of first steps' rates isn't a film's selectivity. This method's transition states missed our check against measurements: r²SCAN+rVV10 put 18 of 19, mostly of small molecules on silicon and metals, lower against the gas than experiments do, and was off by 0.38 eV on average (76% of their mean size, or 3.7 decades in a rate at 250 °C), and rev-vdW-DF2 by 0.30 eV (59%). A second check judged r²SCAN+rVV10's mean errors by pass marks that we fixed beforehand. Its measurements are mostly of small molecules, and its desorptions mostly of weakly bound ones, near 200 K. The 55 free-energy barriers to desorption from metals were 22% off, mostly too high, which passes, but is no better than guessing one value for all (rev-vdW-DF2 was 30% off, mostly too low, and misses). Without Au and Ag r²SCAN+rVV10's error is 32%, which would miss. The 31 on bare oxides and graphite were 18% off, which passes (rev-vdW-DF2 was 29% off, and misses). The 20 prefactors of desorption were 1.5 decades off, mostly too high, which only just passes, but is no better than guessing one value for all. The 16 free-energy barriers to a first reaction on metals were 26% off, mostly too low, which misses (rev-vdW-DF2 was 26% off, mostly too low, and misses). The 14 free-energy barriers to a layer's decomposition on metals were 51% off, mostly too high, which misses, and is no better than guessing one value for all (rev-vdW-DF2 was 50% off, and misses). The worst was four times too high, in a perfect layer that left its fragments no free site, and 3 more layers gave no value. The 10 chances that a precursor reacts at a collision were 4.2 decades off, too high in 8, which misses, and is no better than guessing one value for all (rev-vdW-DF2 was 4.0 decades off, too high in 8, and misses). About half of those references are our estimates from the dose that saturates a face, whereas the calculation is for its best site. The 12 chances that H₂ or CH₄ reacts at a collision with a metal were 1.6 decades off, too high in 12, which passes (rev-vdW-DF2 was 1.0 decades off, too high in 10, and passes). The 43 full layers' densities were 27% off, which misses. On metals the outcome was right for 42 of 43 molecules that react on heating, and 18 of 27 that leave whole, which misses. Another 5 of its slowest cases hadn't ended. No rate was checked for a precursor of Mo, Ru or Hf, on a native oxide, or for any precursor on a layer. The SiO₂ slab isn't in its lowest form. The values here count from the slab as it was prepared, unless they say otherwise.", "definitions": "Energies are electronic ones, in eV, with no zero-point term. A binding energy, a top and a reaction energy count from the surface and the molecule apart, and are negative where they lie lower. A reaction's top is its highest saddle, or what stands in for one, and its products may lie higher still. Its barrier is that top above the whole molecule's bound state, as it's given. No barrier was searched between that state and the gas or a path's start, so the desorption barrier is taken as the binding's size. A reaction's values are those of the site where its path was followed, and its product may lie lower at another. A table of the fastest reaction's rates takes each method's own fastest at each temperature. But on a layer each reaction's way in from the gas was followed too, and gives the top where it's the harder step. A layer's loss counts from the intact layer, with any co-reactant apart. It's that of one of the better-held molecules, so a weaker one may go sooner, and the last ones later. A method that has no value for it is given r²SCAN+rVV10's in the fates. Those and the uptakes are a freshly dosed layer's, before any co-reactant. A star marks what is bound to the surface, and ·H a molecule or ligand that has taken up a hydrogen.", "rates": {"about": "Rates are by transition-state theory, from each named method's energies on r²SCAN+rVV10's structures, with a value for each temperature. The spread is the range of the methods' logarithms. rev-vdW-DF2 and optB88-vdW are close kin, so their agreement shows little. Gases are ideal, with their translation, rigid rotation, symmetry number and spin. Calculated vibrations are r²SCAN+rVV10's harmonic ones, of the whole molecule and of the surface's light atoms that it engages. A small imaginary one counts as real, and any under 50 cm⁻¹ is raised to that. Vibrations from the clean face are r²SCAN+rVV10's harmonic ones for the same sort of state without the inhibitor, so they leave out any entropy that crowding takes. Estimated vibrations come from a rule of ours, which turns a gas's rigid motions into soft vibrations and is fitted to calculated ones, so their prefactors are only typical ones. On 919 calculated states, most of them outside that fit, it misses the free energy's thermal part by 12% on average (about 13-fold in a rate at 280 °C), and by far more with bulky ligands, so it's shifted to match a like calculated state where there is one. Every site is taken to cover 0.2 nm², to match the calculated one, to ignore its neighbours and to trap each molecule that strikes it while it's empty. Desorption follows from that by detailed balance. “At once” marks a constant over kT/h, about 10¹³ s⁻¹, where this theory fails and no spread is given. A reaction's rate is how fast an unreacted site is converted for good, if that were its only reaction. A product can fall back until its by-product leaves, or until a further step uses it up, which is assumed to take a second. Only the time that a site spends unreacted is counted, so a rate can exceed that step's. A layer's group that leaves as a molecule counts as lost only once it's in the gas. The rate includes the wait for a molecule, so it can't exceed the collisions, and methods that all reach that limit may still differ on the barrier. Tunnelling, other conformers and a weakly bound molecule's free gliding are left out, so the spread isn't the whole error. These are single steps on an ideal face, and not rates of growth.", "celsius": [150, 250, 350], "pressures_Pa": {"inhibitor": 100, "co-reactant": 100}}, "surfaces": {"F-covered TiN": {"is": "TiN(111), with a full layer of F in the places of the next N", "note": "The full, ordered layer is an idealised ending.", "work_function_eV": {"r²SCAN+rVV10": 4.31}}, "SiO₂": {"is": "amorphous SiO₂ with 4.1 OH per nm²", "note": "This is one patch of 1.5 nm² of one glass, whose sites differ from each other and from other patches'. It has strained small rings, and hollows about 5 Å deep.", "slab's_band_edges_from_the_vacuum_eV": {"r²SCAN+rVV10": {"highest_filled": -8.15, "lowest_empty": -1.93}, "HSE06-D3(BJ)": {"highest_filled": -9.09, "lowest_empty": -1.75}}}}, "precursor_on_the_clean_surfaces": {"F-covered TiN": {"cell": "0.93 nm², 108 atoms before the gas, 3×3 k-points and 570 eV", "whole_molecule": {"held_by": "no bond or hydrogen bond, going by distances", "shortest_distances_Å": {"its Hf to the face's F": 3.47}, "bader_charge_of_the_bound_molecule_e": 0.03, "binding_energy_eV": {"r²SCAN+rVV10": -0.44, "rev-vdW-DF2": -0.34, "optB88-vdW": -0.52, "spread": "0.18 eV (41%)"}, "vibrations": "calculated", "desorption": {"log10_prefactor_per_second_at_250_C": 16.1, "log10_rate_constant_per_second": {"r²SCAN+rVV10": [12.3, 13.0, "at once"], "rev-vdW-DF2": ["at once", "at once", "at once"], "optB88-vdW": [11.3, 12.2, 12.8]}}}, "fastest_reaction_by_r²SCAN+rVV10_at_250_C": {"equation": "F* + HfCl₄ → Cl* + HfFCl₃", "sort": "a swap of its Cl for the face's F", "lengths_at_its_top_Å": {"Hf–Cl, parting": 2.45, "Hf–F, forming": 2.07, "Cl–Ti, forming": 3.02}, "barrier_eV": {"r²SCAN+rVV10": 0.89, "rev-vdW-DF2": 1.14, "optB88-vdW": 1.12, "spread": "0.25 eV (28%)"}, "top_eV": {"r²SCAN+rVV10": 0.45, "rev-vdW-DF2": 0.8, "optB88-vdW": 0.6, "spread": "0.35 eV (78%)"}, "reaction_energy_with_the_by_product_in_the_gas_eV": {"r²SCAN+rVV10": -0.37, "rev-vdW-DF2": -0.32, "optB88-vdW": -0.3, "spread": "0.07 eV (19%)"}, "desorption_barrier_of_the_by_product_eV": {"r²SCAN+rVV10": 0.36, "rev-vdW-DF2": 0.25, "optB88-vdW": 0.4, "spread": "0.15 eV (42%)"}, "vibrations": "calculated", "log10_prefactor_per_second_at_250_C": 11.8}, "log10_rate_of_the_fastest_reaction_per_site_per_second": {"r²SCAN+rVV10": [-6.9, -5.7, -4.9], "rev-vdW-DF2": [-11.1, -9.1, -7.7], "optB88-vdW": [-8.7, -7.1, -6.1], "spread": [4.2, 3.4, 2.8]}}, "SiO₂": {"cell": "1.45 nm², 101 atoms before the gas, 1×1 k-points and 540 eV", "whole_molecule": {"held_by": "2 bonds between its Hf and the face's O and 2 hydrogen bonds between its Cl and the face's H", "shortest_distances_Å": {"its Hf to the face's O": 2.32, "its Cl to the face's H": 2.36}, "its_most_stretched_bond": "Hf–Cl, by 6%", "bader_charge_of_the_bound_molecule_e": -0.04, "binding_energy_eV": {"r²SCAN+rVV10": -1.32, "rev-vdW-DF2": -1.03, "optB88-vdW": -1.28, "HSE06-D3(BJ)": -1.36, "ωB97M-V": -1.44, "spread": "0.41 eV (31%)"}, "vibrations": "calculated", "desorption": {"log10_prefactor_per_second_at_250_C": 17.4, "log10_rate_constant_per_second": {"r²SCAN+rVV10": [3.0, 5.7, 7.6], "rev-vdW-DF2": [6.4, 8.5, 9.9], "optB88-vdW": [3.5, 6.2, 8.0], "HSE06-D3(BJ)": [2.5, 5.4, 7.3], "ωB97M-V": [1.6, 4.6, 6.7], "spread": [4.8, 3.9, 3.2]}}}, "fastest_reaction_by_r²SCAN+rVV10_at_250_C": {"equation": "O–H* + HfCl₄ → O–HfCl₃* + HCl", "sort": "exchange of its Cl with the face's O–H", "lengths_at_its_top_Å": {"O–H, parting": 1.39, "H–Cl, forming": 1.43, "Hf–O, forming": 2.1}, "barrier_eV": {"r²SCAN+rVV10": 0.59, "rev-vdW-DF2": 0.57, "optB88-vdW": 0.59, "HSE06-D3(BJ)": 0.63, "ωB97M-V": 0.72, "spread": "0.15 eV (25%)"}, "top_eV": {"r²SCAN+rVV10": -0.73, "rev-vdW-DF2": -0.47, "optB88-vdW": -0.69, "HSE06-D3(BJ)": -0.73, "ωB97M-V": -0.72, "spread": "0.26 eV (36%)"}, "reaction_energy_with_the_by_product_in_the_gas_eV": {"r²SCAN+rVV10": -0.56, "rev-vdW-DF2": -0.43, "optB88-vdW": -0.59, "HSE06-D3(BJ)": -0.66, "ωB97M-V": -0.67, "spread": "0.24 eV (43%)"}, "desorption_barrier_of_the_by_product_eV": {"r²SCAN+rVV10": 0.5, "rev-vdW-DF2": 0.4, "optB88-vdW": 0.49, "HSE06-D3(BJ)": 0.43, "ωB97M-V": 0.49, "spread": "0.10 eV (20%)"}, "vibrations": "calculated", "log10_prefactor_per_second_at_250_C": 12.5}, "log10_rate_of_the_fastest_reaction_per_site_per_second": {"r²SCAN+rVV10": [4.2, 4.1, 4.0], "rev-vdW-DF2": [4.1, 3.7, 3.1], "optB88-vdW": [4.2, 4.1, 4.0], "HSE06-D3(BJ)": [4.2, 4.1, 4.0], "ωB97M-V": [4.1, 4.1, 4.0], "spread": [0.1, 0.4, 0.9]}}}, "inhibitor_on_the_clean_surfaces": {"F-covered TiN": {"cell": "0.93 nm², 108 atoms before the gas, 3×3 k-points and 570 eV", "whole_molecule": {"held_by": "no bond or hydrogen bond, going by distances", "shortest_distances_Å": {"its H to the face's F": 2.5}, "bader_charge_of_the_bound_molecule_e": 0.04, "binding_energy_eV": {"r²SCAN+rVV10": -0.51, "rev-vdW-DF2": -0.42, "optB88-vdW": -0.65, "spread": "0.23 eV (45%)"}, "vibrations": "calculated", "desorption": {"log10_prefactor_per_second_at_250_C": 16.7, "log10_rate_constant_per_second": {"r²SCAN+rVV10": [11.9, 12.9, "at once"], "rev-vdW-DF2": ["at once", "at once", "at once"], "optB88-vdW": [10.3, 11.6, 12.4]}}}, "fastest_reaction_by_r²SCAN+rVV10_at_250_C": {"equation": "F* + SiMe₃(NMe₂) → NMe₂* + SiMe₃F", "doubts": ["Some of these results are doubtful; see the notes after them."], "sort": "a swap of its NMe₂ for the face's F", "lengths_at_its_top_Å": {"Si–N, parting": 2.4, "Si–F, forming": 1.73, "N–Ti, forming": 2.29}, "barrier_eV": {"r²SCAN+rVV10": 2.8, "rev-vdW-DF2": 3.07, "optB88-vdW": 3.03, "spread": "0.27 eV (10%)"}, "top_eV": {"r²SCAN+rVV10": 2.29, "rev-vdW-DF2": 2.65, "optB88-vdW": 2.38, "spread": "0.36 eV (16%)"}, "reaction_energy_with_the_by_product_in_the_gas_eV": {"r²SCAN+rVV10": 0.67, "rev-vdW-DF2": 0.79, "optB88-vdW": 0.72, "spread": "0.12 eV (18%)"}, "vibrations": "calculated", "log10_prefactor_per_second_at_250_C": 8.8, "notes_on_the_results": {"doubts": ["Its saddle is that of one stage of the reaction, and wasn't joined to the reactants and the product, so a higher one may lie on the way."]}}, "log10_rate_of_the_fastest_reaction_per_site_per_second": {"r²SCAN+rVV10": [-31.4, -26.0, -22.2], "rev-vdW-DF2": [-35.8, -29.5, -25.2], "optB88-vdW": [-32.6, -26.9, -23.0], "spread": [4.4, 3.5, 3.0]}}, "SiO₂": {"cell": "1.45 nm², 101 atoms before the gas, 1×1 k-points and 540 eV", "whole_molecule": {"held_by": "1 hydrogen bond between its N and the face's H", "shortest_distances_Å": {"its N to the face's H": 1.61}, "its_most_stretched_bond": "Si–N, by 3%", "bader_charge_of_the_bound_molecule_e": 0.12, "binding_energy_eV": {"r²SCAN+rVV10": -1.08, "rev-vdW-DF2": -1.06, "optB88-vdW": -1.3, "HSE06-D3(BJ)": -1.18, "ωB97M-V": -1.06, "spread": "0.24 eV (22%)"}, "vibrations": "calculated", "desorption": {"log10_prefactor_per_second_at_250_C": 18.4, "log10_rate_constant_per_second": {"r²SCAN+rVV10": [6.5, 8.8, 10.3], "rev-vdW-DF2": [9.0, 10.5], "optB88-vdW": [4.0, 6.7, 8.6], "HSE06-D3(BJ)": [5.4, 9.6], "ωB97M-V": [6.9, 9.1, 10.6]}}}, "fastest_reaction_by_r²SCAN+rVV10_at_250_C": {"equation": "O–H* + SiMe₃(NMe₂) → O–SiMe₃* + HNMe₂", "doubts": ["Some of these results are doubtful; see the notes after them."], "sort": "exchange of its NMe₂ with the face's O–H", "lengths_at_its_top_Å": {"O–H, parting": 2.16, "H–N, forming": 1.02, "Si–O, forming": 1.93}, "barrier_eV": {"r²SCAN+rVV10": 0.45, "rev-vdW-DF2": 0.48, "optB88-vdW": 0.43, "HSE06-D3(BJ)": 0.54, "ωB97M-V": 0.38, "spread": "0.16 eV (36%)"}, "top_eV": {"r²SCAN+rVV10": -0.64, "rev-vdW-DF2": -0.59, "optB88-vdW": -0.87, "HSE06-D3(BJ)": -0.64, "ωB97M-V": -0.68, "spread": "0.28 eV (44%)"}, "reaction_energy_with_the_by_product_in_the_gas_eV": {"r²SCAN+rVV10": -0.99, "rev-vdW-DF2": -0.92, "optB88-vdW": -1.02, "HSE06-D3(BJ)": -1.01, "ωB97M-V": -1.0, "spread": "0.10 eV (10%)"}, "desorption_barrier_of_the_by_product_eV": {"r²SCAN+rVV10": 0.51, "rev-vdW-DF2": 0.47, "optB88-vdW": 0.66, "HSE06-D3(BJ)": 0.54, "ωB97M-V": 0.54, "spread": "0.19 eV (37%)"}, "vibrations": "calculated", "log10_prefactor_per_second_at_250_C": 12.1, "notes_on_the_results": {"doubts": ["An approximate top stands in for its transition state, so its rate is rough.", "Its top is a saddle that a separate search of ours found, and wasn't converged again here."]}}, "log10_rate_of_the_fastest_reaction_per_site_per_second": {"r²SCAN+rVV10": [4.4, 3.3, 2.6], "rev-vdW-DF2": [3.8, 2.8, 2.2], "optB88-vdW": [5.2, 5.1, 4.4], "HSE06-D3(BJ)": [4.1, 3.3, 2.6], "ωB97M-V": [4.8, 3.7, 2.9], "spread": [1.4, 2.3, 2.2]}}}, "inhibitor_layers": {"F-covered TiN": {"no_layer": "No layer was built, since by r²SCAN+rVV10 the whole molecule leaves within a second even at 100 °C, and no reaction that was found would leave a lasting product within an hour at 1 kPa and up to 400 °C."}, "SiO₂": {"form": "a layer of SiC₃H₉ from SiMe₃(NMe₂), held by Si–O bonds, in place of some of the face's H (SiMe₃(NMe₂) + H* → SiC₃H₉* + C₂H₇N)", "molecules_in_the_cell": 4, "molecules_per_nm2": 2.8, "height_Å": 3.1, "bonds_to_the_face": {"Si–O": {"for_each_molecule": 1.0, "mean_Å": 1.67}}, "share_of_the_face_hidden_from_above": 0.79, "widest_opening_from_above_Å": 3.2, "widest_opening_with_one_missing_Å": 5.1, "face's_protons_left_in_the_cell": {"O–H": 2}, "energy_of_adding_the_first_eV": {"r²SCAN+rVV10": -1.06, "rev-vdW-DF2": -0.97, "optB88-vdW": -1.11, "HSE06-D3(BJ)": -1.12, "ωB97M-V": -1.06, "spread": "0.15 eV (14%)"}, "loss_by_heat": {"equation": "C₃H₉OSi* + H* → C₃H₁₀OSi", "doubts": ["Some of these results are doubtful; see the notes after them."], "top_eV": {"r²SCAN+rVV10": 1.49, "rev-vdW-DF2": 1.39, "optB88-vdW": 1.46, "HSE06-D3(BJ)": 1.59, "ωB97M-V": 1.52, "spread": "0.20 eV (13%)"}, "reaction_energy_with_the_by_product_in_the_gas_eV": {"r²SCAN+rVV10": 2.16, "rev-vdW-DF2": 1.95, "optB88-vdW": 2.21, "HSE06-D3(BJ)": 2.31, "ωB97M-V": 2.17, "spread": "0.36 eV (17%)"}, "vibrations": "calculated and estimated", "log10_rate_per_molecule_per_second": {"r²SCAN+rVV10": [-5.6, -1.4, 1.1], "rev-vdW-DF2": [-3.7, -0.4, 1.9], "optB88-vdW": [-6.0, -1.5, 1.2], "HSE06-D3(BJ)": [-7.2, -2.5, 0.2], "ωB97M-V": [-5.7, -1.7, 0.8], "spread": [3.5, 2.1, 1.7]}, "notes_on_the_results": {"doubts": ["Its top has no imaginary vibration among the atoms that were moved, so it's very flat, or needs more of the face to move.", "A path with a saddle 0.28 eV lower was passed over, for its poorer product or its other stages.", "The step C₃H₉OSi* + H* → C₃H₁₀OSi uses up a cell's 2 remaining acidic H, so by itself it can take at most 2 of its 4 molecules, and only thins the layer.", "The layer is crowded, in that its weakest molecule gains 0.4 eV less than a lone one in r²SCAN+rVV10. Any one molecule's loss can relieve that, so a fast loss may only thin the layer."]}}, "loss_by_H₂O": {"equation": "C₃H₉Si* + H₂O → C₃H₁₀OSi + H*", "doubts": ["Some of these results are doubtful; see the notes after them."], "top_eV": {"rev-vdW-DF2": 1.15, "ωB97M-V": 1.22}, "reaction_energy_with_the_by_product_in_the_gas_eV": {"rev-vdW-DF2": 0.29, "optB88-vdW": 0.51, "HSE06-D3(BJ)": 0.46, "ωB97M-V": 0.45}, "vibrations": "calculated", "log10_rate_per_molecule_per_second": {"rev-vdW-DF2": [-12.5, -9.8], "HSE06-D3(BJ)": [-14.0, -11.0, -9.0], "ωB97M-V": [-13.4, -10.5, -8.6]}, "notes_on_the_results": {"doubts": ["The layer is crowded, in that its weakest molecule gains 0.4 eV less than a lone one in r²SCAN+rVV10. Any one molecule's loss can relieve that, so a fast loss may only thin the layer."]}}}}, "precursor_on_a_full_layer": {"SiO₂": {"note": "These take the layer as given, though r²SCAN+rVV10 doesn't show it to stay at 350 °C.", "cell": "1.45 nm², with 149 atoms in the slab and its layer, 1×1 k-points and a cutoff of 540 eV", "whole_molecule": {"held_by": "no bond or hydrogen bond, going by distances", "shortest_distances_Å": {"its Hf to an inhibitor's C": 2.93}, "height_of_its_Hf_above_the_undisturbed_layer's_highest_heavy_atom_Å": 0.3, "bader_charge_of_the_bound_molecule_e": -0.02, "binding_energy_eV": {"r²SCAN+rVV10": -0.53, "rev-vdW-DF2": -0.39, "optB88-vdW": -0.66, "HSE06-D3(BJ)": -0.67, "ωB97M-V": -0.62, "spread": "0.28 eV (53%)"}, "vibrations": "estimated", "desorption": {"log10_prefactor_per_second_at_250_C": 16.5, "log10_rate_constant_per_second": {"r²SCAN+rVV10": [11.5, 12.5, 13.1], "rev-vdW-DF2": ["at once", "at once", "at once"], "optB88-vdW": [11.3, 12.1], "HSE06-D3(BJ)": [9.8, 11.1, 12.0], "ωB97M-V": [10.4, 11.6, 12.4]}}}, "fastest_reaction_by_r²SCAN+rVV10_at_250_C": {"equation": "O–H* + HfCl₄ → O–HfCl₃* + HCl", "doubts": ["Some of these results are doubtful; see the notes after them."], "sort": "exchange of its Cl with the face's O–H", "lengths_at_its_top_Å": {"O–H, parting": 1.55, "H–Cl, forming": 1.36, "Hf–O, forming": 2.05}, "vibrations": "calculated and from the clean face and estimated", "log10_prefactor_per_second_at_250_C": 11.6, "notes_on_the_results": {"doubts": ["Its product is a lower form that another search met, perhaps at another place, and no path to that form was searched."]}}, "other_reactions": [{"equation": "O–[C₃H₉Si]* + HfCl₄ → O–HfCl₃* + [C₃H₉Si]Cl, where the inhibitor's group is in square brackets", "doubts": ["Some of these results are doubtful; see the notes after them."], "notes_on_the_results": {"doubts": ["Its saddle wasn't followed down to the reactants and the products.", "Its product is a lower form that another search met, perhaps at another place, and no path to that form was searched."]}}]}}, "precursor_on_a_layer_with_one_molecule_missing": {"SiO₂": {"note": "These take the layer as given, though r²SCAN+rVV10 doesn't show it to stay at 350 °C.", "cell": "1.45 nm², with 137 atoms in the slab and its layer, 1×1 k-points and a cutoff of 540 eV", "whole_molecule": {"held_by": "bonding of its Hf to the face's O", "shortest_distances_Å": {"its Hf to the face's O": 2.35}, "height_of_its_Hf_above_the_undisturbed_layer's_highest_heavy_atom_Å": -0.4, "bader_charge_of_the_bound_molecule_e": -0.06, "binding_energy_eV": {"r²SCAN+rVV10": -0.91, "rev-vdW-DF2": -0.67, "optB88-vdW": -0.95, "HSE06-D3(BJ)": -0.96, "ωB97M-V": -1.04, "spread": "0.37 eV (41%)"}, "vibrations": "estimated", "desorption": {"log10_prefactor_per_second_at_250_C": 17.4, "log10_rate_constant_per_second": {"r²SCAN+rVV10": [6.4, 8.5, 9.9], "rev-vdW-DF2": [9.2, 10.8, 11.9], "optB88-vdW": [5.9, 8.1, 9.6], "HSE06-D3(BJ)": [5.8, 8.0], "ωB97M-V": [4.8, 7.2, 8.8]}}}, "fastest_reaction_by_r²SCAN+rVV10_at_250_C": {"equation": "O–H* + HfCl₄ → O–HfCl₃* + HCl", "sort": "exchange of its Cl with the face's O–H", "lengths_at_its_top_Å": {"O–H, parting": 1.37, "H–Cl, forming": 1.45, "Hf–O, forming": 2.12}, "barrier_eV": {"r²SCAN+rVV10": 0.69, "rev-vdW-DF2": 0.6, "optB88-vdW": 0.62, "HSE06-D3(BJ)": 0.71, "ωB97M-V": 0.82, "spread": "0.22 eV (32%)"}, "top_eV": {"r²SCAN+rVV10": -0.22, "rev-vdW-DF2": -0.07, "optB88-vdW": -0.33, "HSE06-D3(BJ)": -0.25, "ωB97M-V": -0.23, "spread": "0.26 eV (118%)"}, "desorption_barrier_of_the_by_product_eV": {"r²SCAN+rVV10": 0.49, "rev-vdW-DF2": 0.39, "optB88-vdW": 0.46, "HSE06-D3(BJ)": 0.42, "ωB97M-V": 0.45, "spread": "0.10 eV (20%)"}, "vibrations": "calculated and from the clean face and estimated", "log10_prefactor_per_second_at_250_C": 13.1}, "log10_rate_of_the_fastest_reaction_per_site_per_second": {"r²SCAN+rVV10": [2.7, 2.1, 1.7], "rev-vdW-DF2": [1.0, 0.7, 0.6], "optB88-vdW": [3.8, 3.1, 2.6], "HSE06-D3(BJ)": [3.1, 2.5, 2.0], "ωB97M-V": [2.8, 2.2, 1.8], "spread": [2.8, 2.4, 2.0]}, "other_reactions": [{"equation": "O–[C₃H₉Si]* + HfCl₄ → O–HfCl₃* + [C₃H₉Si]Cl, where the inhibitor's group is in square brackets", "r²SCAN+rVV10": {"top_eV": 0.65}}]}}, "comparison": {"about": "These are calculated steps on ideal slabs, and no forecast of whether or where a film grows, even where the methods agree. A rule that we built on such steps called 22 of 50 published cases of selective deposition rightly (44%), where always saying “no selectivity” gets 25. What follows comes from the same states as the rates above. The precursor's uptake is how often an empty site gains it for at least a second. Where the bound molecule stays that long, every collision is assumed to count, less any that a calculated saddle before that state turns back. Otherwise it's the collisions times the chance of its likeliest reaction that leaves its central atom there. It has a range where a product can fall back or carry that atom off, or where the whole molecule, if it ignored its neighbours, would fill most sites but leaves within a second, as the further step that uses that state up takes a second or no time. Where r²SCAN+rVV10 has a by-product leave within that second, its calculated exit is the further step, and gives no range. By our own criterion the inhibitor stays where a lone molecule takes the layer's form within 100 s at 100 Pa, and then can't return to the gas within a second. A form that loses an H to a metal, or an acidic one to a bare metallic nitride's N or a metal's adsorbed O (whose hop to the metal is assumed), stays instead unless it's over 0.2 eV uphill in free energy, with that H adsorbed or gone as H₂ at 0.1 Pa, and always where we lack the H's energy. The layer is then taken to be complete, unless heat removes one of its molecules, or takes one over the top of a scission on a metal (other than a β hydrogen's), within a second, which may only thin it, and the precursor then has no rate. Nor has it where a form that wouldn't last crosses such a top, or loses one of two fragments other than H, sooner than it returns to the gas. Otherwise, where no form stays the surface is taken to be clean, though a few molecules may still break there, and where only another form does, whose layer wasn't calculated, the precursor has no rate. A layer is full by our own cut-off on what a further molecule gains, and a missing molecule's site is as it was before the inhibitor came. Further bonds, cross-links and reactions of a molecule's leftover ligands are left out, and only a few sorts of loss were searched. A form that has given off a by-product is assumed not to return, though on a hydroxylated oxide it might, by taking a neighbouring OH's proton.", "the_inhibitor's_fate": {"F-covered TiN": {"r²SCAN+rVV10": ["reacts too slowly to stay", "reacts too slowly to stay", "reacts too slowly to stay"], "rev-vdW-DF2": ["reacts too slowly to stay", "reacts too slowly to stay", "reacts too slowly to stay"], "optB88-vdW": ["reacts too slowly to stay", "reacts too slowly to stay", "reacts too slowly to stay"]}, "SiO₂": {"r²SCAN+rVV10": ["stays", "stays", "is thinned by heat"], "rev-vdW-DF2": ["stays", "stays", "is thinned by heat"], "optB88-vdW": ["stays", "stays", "is thinned by heat"], "HSE06-D3(BJ)": ["stays", "stays", "is thinned by heat"], "ωB97M-V": ["stays", "stays", "is thinned by heat"]}}, "at_250_C": {"the inhibitor": "By r²SCAN+rVV10, on F-covered TiN the inhibitor reacts too slowly to stay, and on SiO₂ it stays. On SiO₂ the inhibitor's own barrier is rough, as its top is no saddle. On SiO₂ heat removes a better-held molecule of the layer in very roughly 10^1 s (C₃H₉OSi* + H* → C₃H₁₀OSi, +2.2 eV), but that uses up the acidic H, and so only thins it. What that leaves can differ from the calculated gap. On SiO₂ one more molecule would still lower the free energy, by about 0.5 eV. On SiO₂ our full layer is denser than most measured trimethylsilyl layers on silica, so a real one may block far less.", "without the inhibitor": "By r²SCAN+rVV10, on F-covered TiN the precursor soon desorbs, and has no reaction, as far as our few DFT runs show, that leaves its central atom there. On SiO₂ the precursor is taken up by reacting (O–H* + HfCl₄ → O–HfCl₃* + HCl), at about 10^4 s⁻¹."}}, "run_times": {"about": "Measured hours of all the calculations that this pair draws on, most of which other records share. A card is a GPU.", "programs": ["dft", "dft", "PET-MAD-S 1.6.0", "simple-dftd3 1.7"], "r²SCAN+rVV10": {"core_hours": 712.22}, "rev-vdW-DF2": {"core_hours": 38.77}, "optB88-vdW": {"core_hours": 47.79}, "HSE06-D3(BJ)": {"core_hours": 7.78, "card_hours": 0.2}, "ωB97M-V": {"core_hours": 23.59, "card_hours": 0.39}, "searches, and other runs": {"core_hours": 269.29, "card_hours": 0.13}}}